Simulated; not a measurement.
{"formula": "Co2AlSi2", "space_group": "P-3m1", "property": "surface energy and work function", "of": {"face": "(1 0 -1 0)", "terminations": ["Al, with CoSi at 1.12 Å beneath it as cut", "CoSi, with CoSi at 1.12 Å beneath it as cut"]}, "method": {"name": "r²SCAN on a slab", "program": "dft", "known_error": "In our r²SCAN tests, work functions were 0.2 eV too low on average and up to 0.7 (37 faces of 16 crystals), and five elements' mean surface energies within 21% of measurement; compounds' are untested."}, "notes": ["The slab has no spin, so any moment that Co would take up at the face is left out.", "The surface stress is rough: in our test on one face of a metal, it went from 0.8 to 1.9 N/m with the mesh and the thickness.", "The slab's two sides differ, so its energy and stress are their means, and any pair of numbers is in the order of the terminations.", "The slab is bare and stoichiometric. A learned potential (PET-OMat) chose its cut and starting positions, from which r²SCAN relaxed it, with its middle held. A reconstruction may have been missed, and no other thickness was tried.", "The remaining notes are on the crystal's structure and ground state.", "A real form can lie above another if it is made at high pressure or temperature. DFT can also misrank two forms, as r²SCAN puts rutile above anatase, and hcp Co above bcc.", "r²SCAN puts the magnetic metals Cr, Fe and Co too low in energy beside many of their compounds, so one that has been made can seem unstable, most of all where that element is among its competing phases."], "values": {"mean_surface_energy_J_per_m2": 1.94, "work_function_eV": [3.92, 4.68], "mean_tensile_surface_stress_averaged_over_directions_N_per_m": 2.2, "outer_atoms_move_out_from_slab_middle_A": [{"Al": 0.05}, {"Co": -0.09, "Si": -0.18}]}, "structure": {"cell": {"a": 3.894, "c": 4.583}, "sites": [["Co", "2d", "1/3", "2/3", 0.1618], ["Al", "1a", 0, 0, 0], ["Si", "2d", "1/3", "2/3", 0.6519]], "relaxed_in": "r²SCAN", "starting_structure": "a calculated one from the Materials Project", "slab": {"atoms": 25, "thickness_A": 16.9, "surface_cell": {"a": 3.89, "b": 4.58, "gamma": 90.0}}}, "ground_state": {"method": "r²SCAN", "program": "dft", "energy_above_hull_meV_per_atom": 31, "magnetic_order": "none"}, "notes_on_the_results": {"notes": ["The cut breaks 16.8 Al–Si (2.76 Å), 16.8 Co–Al (2.37 Å), 11.2 Co–Si (2.40 Å), 5.6 Co–Co (2.69 Å) and 5.6 Si–Si (2.64 Å) bonds per nm², for the two new faces together.", "Another cut of this face gives 1.94 J/m².", "The remaining notes are on the crystal's structure and ground state.", "The crystal lies 31 meV per atom above another structure of this formula, one from our own calculations in space group P3m1."]}, "run_times": {"this_property": ["The learned potential PET-OMat, first guess at the structure, which DFT may not use (5 atoms): 10 s on 4 vCPUs (Intel Xeon).", "The learned potential PET-OMat, screening and relaxations of candidate slabs, 4 runs (at most 112 atoms): from 14 s (1 face) to 2.1 min (13 faces) on 16 vCPUs, summing to 3.2 min.", "r²SCAN relaxation in a fixed cell, 4 runs (cell with vacuum): from 8 s (15 atoms, 100 k-points, 4 steps) to 4.0 min (50 atoms, 40 k-points, 5 steps) on 16 vCPUs (AMD EPYC), summing to 6.8 min.", "r²SCAN single point, 4 runs: from 22 s (5 atoms, 2,940 k-points) to 2.2 min (5 atoms, 3,360 k-points) on 4 vCPUs, summing to 5.1 min.", "r²SCAN single point, 4 runs: from 31 s (10 atoms, 1,680 k-points) to 66 s (25 atoms, 168 k-points, cell with vacuum) on 16 vCPUs, summing to 3.4 min.", "Together these used 3.9 vCPU-hours.", "These runs were for 4 cuts of its faces together."]}}